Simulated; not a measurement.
{"formula": "C13H12N2O2", "space_group": "P-1", "property": "effective masses", "method": {"name": "r²SCAN+rVV10 without spin–orbit coupling or phonons, as the bare bands' conductivity masses, averaged over each edge's carriers at 300 K", "program": "The DFT code and BoltzTraP2 26.3.1"}, "notes": ["A carrier's mass is the harmonic mean over directions.", "The distance to the next band is the least at one k-point, among the states within 0.1 eV of the edge.", "A density-of-states mass gives the effective density of states at 300 K, and can lie under the conductivity mass where a band isn't parabolic.", "Values are capped at 50 mₑ. A heavier mass is only rough, and the interpolation's noise can make it far too light.", "Coordinates of k are in the reciprocal axes of the conventional cell.", "The remaining notes are on the crystal's structure and ground state.", "In a crystal of molecules, the gap in r²SCAN+rVV10 was typically 35 to 45% narrower than by G₀W₀ in our tests."], "caution": "The crystal's structure or ground state is in some doubt; see the notes after the results.", "values": {"electron_mass_mₑ": 17, "electron_masses_by_direction_mₑ": {"at 2° from a": 6.7, "at 13° from b": 42, "at 2° from the normal to the ab plane": "over 50"}, "electron_density_of_states_mass_mₑ": 11, "effective_density_of_conduction_states_at_300_K_per_cm3": 9e+20, "conduction_bottom_at": "Γ", "distance_to_the_next_conduction_band_eV": 0.23, "hole_mass_mₑ": 7.7, "hole_masses_by_direction_mₑ": {"at 13° from [01−1]": 3.8, "at 9° from a": 9.8, "at 21° from the normal to the ac plane": 43}, "hole_density_of_states_mass_mₑ": 8.2, "effective_density_of_valence_states_at_300_K_per_cm3": 5.9e+20, "valence_top_at": "zone-boundary point k = (0.5, −0.5, 0.5)", "distance_to_the_next_valence_band_eV": 0.01}, "structure": {"cell": {"a": 6.46, "b": 8.781, "c": 10.61, "alpha": 114.58, "beta": 95.46, "gamma": 100.9}, "sites": [["C", "2i", -0.0071, 0.0923, 0.2266], ["C", "2i", 0.0529, 0.2461, 0.3385], ["C", "2i", 0.1495, -0.0189, 0.2146], ["C", "2i", 0.1642, 0.8123, 0.3616], ["C", "2i", 0.1932, 0.9707, 0.3529], ["C", "2i", 0.2542, 0.1275, 0.4674], ["C", "2i", 0.263, 0.278, 0.4324], ["C", "2i", 0.2865, 0.3881, 0.0762], ["C", "2i", 0.312, 0.1527, 0.6073], ["C", "2i", 0.3666, 0.0884, 0.2051], ["C", "2i", 0.347, 0.669, 0.8986], ["C", "2i", 0.4314, 0.3104, 0.1381], ["C", "2i", 0.438, 0.2632, 0.338], ["H", "2i", -0.0287, 0.3487, 0.3616], ["H", "2i", 0.097, 0.8543, 0.1242], ["H", "2i", 0.1463, 0.9543, 0.857], ["H", "2i", 0.1313, 0.3711, 0.1078], ["H", "2i", 0.2631, 0.5322, 0.8518], ["H", "2i", 0.2527, 0.7357, 0.8585], ["H", "2i", 0.2673, 0.3266, 0.9614], ["H", "2i", 0.3085, 0.4009, 0.5268], ["H", "2i", 0.3625, 0.7236, 1.0131], ["H", "2i", 0.3594, 0.5261, 0.1162], ["H", "2i", 0.4073, 0.7202, 0.5994], ["H", "2i", 0.4869, 0.0134, 0.1914], ["O", "2i", 0.3306, 0.1311, 0.0918], ["O", "2i", 0.4502, 0.3898, 0.2883], ["N", "2i", 0.1323, 0.6823, 0.3693], ["N", "2i", 0.3627, 0.1781, 0.7235]], "relaxed_in": "r²SCAN+rVV10", "starting_structure": "a measured one from the Crystallography Open Database"}, "ground_state": {"method": "r²SCAN+rVV10", "program": "dft", "energy_above_hull_meV_per_atom": 296, "magnetic_order": "none"}, "notes_on_the_results": {"notes": ["Electrons, whose edge lies at Γ: 6.65 mₑ at 2° from a, 42.0 at 13° from b and 300 at 2° from the normal to the ab plane, with a harmonic mean of 16.9. Their density-of-states mass, with all bands and valleys, is 10.9 mₑ. At the edge's own wavevector, the next band lies 0.50 eV higher. Among the states within 0.1 eV of the edge, that vertical distance falls to about 0.23 eV.", "The remaining notes are on the crystal's structure and ground state.", "The crystal's relaxation moved far from the starting structure.", "Its volume ends 10% smaller and its cell's b ends 8% shorter than in the measured structure from which it began. The calculation leaves out thermal and zero-point expansion."], "on_the_method": {"known_error": "We have no test on crystals of molecules or on bands as narrow as its electrons' and holes', whose masses depend strongly on the functional, and whose real carriers often hop as small polarons."}}, "run_times": {"this_property": ["r²SCAN+rVV10 single point with band energies, 4 runs (58 atoms, 24 k-points): from 22 s (bands at 62 k-points) to 44 s (bands at 320 k-points) on 16 vCPUs (AMD EPYC), summing to 2.2 min.", "BoltzTraP2, band interpolation and Boltzmann transport (58 atoms, 8 bands, 334 irreducible k-points): 4 s on 4 vCPUs (AMD EPYC).", "Together these used 35 vCPU-minutes."]}}